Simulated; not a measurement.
{"formula": "Y4Cu3Bi8", "space_group": "P-4m2", "property": "electric field gradients and quadrupole couplings", "method": {"name": "r²SCAN+rVV10", "program": "dft", "known_error": "In our tests on 74 crystals, 83 quadrupole couplings of various elements lay typically 10% from the measured ones, and within 25% four times in five, though small ones can be far off."}, "notes": ["The gradients are for atoms at rest. Vzz is the tensor's principal value of largest size. A coupling is the size of eQVzz/h, for the isotope's tabulated quadrupole moment Q (Stone, IAEA, INDC(NDS)-0833, 2021, and for Bi arXiv:2503.19488). A site's number counts its element's sites in the structure's order. The gradients are calculated with harder PAW data than usual, which can change the gradients at elements other than Bi by about a tenth.", "Spin–orbit coupling is left out, which can move the gradients at and beside Bi. In our tests it moved some heavy elements' by next to nothing, and Bi's in Bi₂Se₃ by over half."], "caution": "Some of these results are doubtful; see the notes after them.", "values": {"sites": {"Y1": {"Vzz_1e21_V_per_m2": -1.52, "asymmetry": 0.21}, "Y2": {"Vzz_1e21_V_per_m2": null}, "Cu1": {"Vzz_1e21_V_per_m2": 0.07, "asymmetry": 0.0, "isotope": "63Cu", "quadrupole_coupling_size_MHz": 0.377, "highest_NQR_line_MHz": 0.188}, "Cu2": {"Vzz_1e21_V_per_m2": 0.14, "asymmetry": 0.0, "isotope": "63Cu", "quadrupole_coupling_size_MHz": 0.757, "highest_NQR_line_MHz": 0.378}, "Cu3": {"Vzz_1e21_V_per_m2": 0.91, "asymmetry": 0.0, "isotope": "63Cu", "quadrupole_coupling_size_MHz": 4.86, "highest_NQR_line_MHz": 2.43}, "Bi1": {"Vzz_1e21_V_per_m2": -65.5, "asymmetry": 0.0, "Vzz_axis": "along c", "isotope": "209Bi", "quadrupole_coupling_size_MHz": 668, "highest_NQR_line_MHz": 111}, "Bi2": {"Vzz_1e21_V_per_m2": -65.6, "asymmetry": 0.0, "Vzz_axis": "along c", "isotope": "209Bi", "quadrupole_coupling_size_MHz": 669, "highest_NQR_line_MHz": 112}, "Bi3": {"Vzz_1e21_V_per_m2": 34.1, "asymmetry": 0.78, "Vzz_axis": "along c", "isotope": "209Bi", "quadrupole_coupling_size_MHz": 348, "highest_NQR_line_MHz": 55.0}, "Bi4": {"Vzz_1e21_V_per_m2": 26.5, "asymmetry": 0.03, "Vzz_axis": "along c", "isotope": "209Bi", "quadrupole_coupling_size_MHz": 271, "highest_NQR_line_MHz": 45.1}}}, "structure": {"cell": {"a": 4.476, "c": 19.148}, "sites": [["Y", "2g", 0, 0.5, 0.1209], ["Y", "2g", 0, 0.5, 0.6135], ["Cu", "1a", 0, 0, 0], ["Cu", "1b", 0.5, 0.5, 0], ["Cu", "1c", 0.5, 0.5, 0.5], ["Bi", "2e", 0, 0, 0.2521], ["Bi", "2f", 0.5, 0.5, 0.254], ["Bi", "2g", 0, 0.5, 0.4273], ["Bi", "2g", 0, 0.5, 0.918]], "relaxed_in": "r²SCAN+rVV10", "starting_structure": "a calculated one, made by putting other elements into a structure from the Materials Project or the Crystallography Open Database and relaxing it with the learned potential PET-OMat"}, "ground_state": {"method": "r²SCAN+rVV10", "program": "dft", "energy_above_hull_meV_per_atom": 68, "magnetic_order": "none"}, "notes_on_the_results": {"notes": ["In 10²¹ V/m², Vzz comes out as +0.25 (asymmetry 0.26) at Y2. That isn't given as a value, since it changes much with the k-points.", "By Löwdin's projections, Bi1's p orbital along the axis of Vzz holds 1.34 electrons, and the two across it 1.00 each on average; Bi2's p orbital along the axis of Vzz holds 1.35 electrons, and the two across it 1.01 each on average; Bi3's p orbital along the axis of Vzz holds 1.18 electrons, and the two across it 1.30 each on average. These counts move charge from anions to cations, so they compare only between sites with like neighbours, and to about 0.03 electron. In our tests such counts followed large changes of a gradient, but not always those of about 10%.", "At Y1, Cu1, Cu2 and Cu3, a coarser mesh of k-points may change the gradient by up to a quarter, or by 0.04 × 10²¹ V/m² where it is small."]}, "run_times": {"this_property": ["r²SCAN+rVV10 single point with electric field gradients, 2 runs (15 atoms, 800 eV cutoff): 2.4 min (256 k-points) and 2.9 min (484 k-points) on 16 vCPUs (Intel Xeon).", "r²SCAN+rVV10 single point (15 atoms, 256 k-points): 63 s on 16 vCPUs (Intel Xeon).", "Together these used 1.7 vCPU-hours."]}}